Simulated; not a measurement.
{"formula": "Ti4Nb4Sn3", "space_group": "I4/mmm", "property": "magnetic ground state among collinear orders", "method": {"name": "r²SCAN", "program": "dft", "known_error": "On metals with no moment on V to Ni or in an f shell in our tests, it told rightly whether a magnet has a net moment or is an antiferromagnet in 4 of 7, gave moments to 7 of 18 that have no magnetic order, and made weak magnets' moments several times too large. Its competing phases and elements may have used any of our builds. Put on one zero, their energies agreed within 0.13 meV per atom in nine of ten, but about one magnetic run in fifty ended in another state."}, "notes": ["The values leave out spin–orbit coupling."], "structure": {"cell": {"a": 3.463, "c": 33.808}, "sites": [["Ti", "4e", 0, 0, 0.1832], ["Ti", "4e", 0, 0, 0.4523], ["Nb", "4e", 0, 0, 0.0888], ["Nb", "4e", 0, 0, 0.2728], ["Sn", "2a", 0, 0, 0], ["Sn", "4e", 0, 0, 0.3643]], "relaxed_in": "r²SCAN", "starting_structure": "a calculated one from the Alexandria database"}, "values": {"magnetic_order": "none", "kind_of_order_is_decided_in_this_method": true, "net_moment_μB_per_formula_unit": 0.0}, "ground_state": {"method": "r²SCAN", "program": "dft", "energy_above_hull_meV_per_atom": 92}, "notes_on_the_results": {"notes": ["No lower state came from starting with parallel or opposed spins. The first, coarse run had moments, which died in the relaxation."]}}